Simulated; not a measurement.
{"property": "core-level binding energies and their shifts (XPS)", "surface": "Ge(100)-(2×1), with one OH and one H on each dimer, and every OH on the same side of the row", "species": "What this step leaves on the surface.", "step": "First ligand exchange, on Ge(100)-(2×1), with one OH and one H on each dimer, and every OH on the same side of the row: SiMe₃(NMe₂) binds at O–H and loses NMe₂ as HNMe₂", "equation": "O–H* + SiMe₃(NMe₂) → O–SiMe₃* + HNMe₂", "notation": "A star marks what is bound to the surface. Me is methyl and NMe₂ is dimethylamido.", "molecules": ["SiMe₃(NMe₂), (dimethylamino)trimethylsilane (DMATMS)", "HNMe₂, dimethylamine"], "structure_from": "r²SCAN+rVV10 in our DFT code relaxed it, after a search with a learned potential. In that functional the step's energy is -0.93 eV, where a negative one is downhill. That doesn't show that the step occurs, and the product may have lower forms.", "series": ["Core levels after a step on several surfaces: SiMe₃(NMe₂) binds at X–H and loses NMe₂ as HNMe₂, changing the surface", "Core levels after a step on Ge(100)-(2×1), with one OH and one H on each dimer, and every OH on the same side of the row: a precursor of Si binds at O–H and loses NMe₂ as HNMe₂, changing the rest of the precursor"], "slab": "The slab was cut from the bulk crystal, with 7 atomic layers and an H-capped back. The lowest 2 layers and their H are held. The best arrangements from annealing with the learned potential PET-MAD-S were at most 0.01 eV lower in DFT. Here its cell has 56 Ge, 4 O, 32 H, Si and 3 C in all, on 1.28 nm², which makes 0.78 of the added species per nm².", "definition": "A binding energy is the energy that takes one electron out of that atom's core shell, with the other electrons relaxed and the nuclei held, as in the main line of an X-ray photoelectron spectrum (XPS). It counts from the clean face's vacuum level, with the substrate's own lines held where they are on the clean face, as spectra are aligned in practice. A measured spectrum counts from the sample's Fermi level, and so lies several eV lower, so it's the distances between the lines here, the substrate's included, that compare with one. A shift is this line less the other, so that a positive one is a higher binding energy. Its initial-state part is the change in the depth of the shell's Kohn–Sham level without a hole, and its final-state part is the rest, which is negative where the hole is better screened. Satellites, multiplets and vibrations are left out.", "method": "Plane-wave PAW DFT in VASP 6.6.1, in r²SCAN, HSE06 and PBEsol, all on that one structure, with a cutoff of 450 eV, real-space projectors, Gaussian smearing of 0.05 eV, a shifted 2×2 mesh, and the Coulomb kernel cut off across the vacuum. The PAW files are Ge_d, O, H, Si_GW and C. Each energy is the difference of two self-consistent total energies, with and without the hole (ΔSCF). The hole is spherical and has no spin, and the rest of the core is frozen. The runs have no spin. The electron leaves the slab. Our own classical correction turns the thin slab, with a hole in every cell, into a thick solid with one hole. It treats the hole as a charge in a layered dielectric (after Komsa and Pasquarello, Phys. Rev. Lett. 110, 095505, 2013), whose permittivity is the slab's own answer to a field in r²SCAN. With a hole the bands' fillings are held, with few or no empty bands, so VASP's warnings of too few bands and of their order are expected. The energy is minimised until a step gains under 3 meV, or for at most 16 steps (twice, if those still gain over 30), in PBEsol from the ground state's orbitals, and then in each other functional from the last one's. That aims at the state which grows out of the ground state, though where the hole pulls an empty level down, electrons can drift into it. Ge's 3d shell is in the valence, so a hole in its 3p shell stands in for one in 3d. HSE06 took one point of that mesh, plus r²SCAN's change from there to the whole mesh. Charges are Bader's, from critic2, and count the hole's own. They're only a rough guide to a shift, since a hole makes its atom's basin swell, and the border between two atoms of one element moves easily. So a species' gain of Bader electrons overstates what the hole draws from the slab, most of all where its atom is bonded to the surface. A bond here is a distance within about 0.4 Å of the sum of two covalent radii. For H that is 0.3 Å, so a line's fragment may be named without an H that bridges to the surface.", "scale": "The calculation gives only differences, so each functional is made to match one measured line of each element, which no shift depends on: Si 2p3/2 at 107.1 eV in SiH4 gas (our estimate from the 107.3 eV that Ozaki et al., 2016 give for Si 2p, which we take for the doublet's centre); C 1s at 290.84 eV in CH4 gas (as given by Wang and Chong, 2025); O 1s at 539.9 eV in H2O gas (as given by Ozaki et al., 2016); Ge 3d5/2 at 36.85 eV in GeH4 gas (our estimate from the unresolved doublet's 36.9 eV in Perry and Jolly, 1973, on a later calibration).", "known_errors": "Our lab check was on bare and ended faces of Si, Ge, diamond and SiC, small organic molecules on Si and Ge, and bare III–V faces. r²SCAN missed 31 measured shifts between two lines of one element in one sample by 0.12 eV on average, or 25% of their mean size (HSE06 by 0.12 eV and PBEsol by 0.14 eV), and by 0.6 at most, and had the right sign in 24 of the 25 of 0.2 eV or more. It missed 6 distances between lines of unlike elements by 0.17 eV on average, or 0.06% (HSE06 by 0.16 eV and PBEsol by 0.24 eV), and by 0.3 at most. In a change of those from one species or surface to another it missed by 0.23 eV, or 25% of the changes' mean size. That met our own marks. It had no case like this one, with such a species on this sort of substrate, so these values' errors may be larger. On the molecules by which we chose the PAW files, r²SCAN's shifts differed on average from those of all-electron PySCF, whose whole core relaxes, by 0.18 eV for Si (7%; 6 molecules; 0.11 eV in the final-state part alone), 0.05 eV for C (1%; 10 molecules; 0.03 eV in the final-state part alone), 0.03 eV for O (2%; 8 molecules; 0.05 eV in the final-state part alone) and 0.04 eV for Ge (1%; 5 molecules; 0.10 eV in the final-state part alone). In tests on a few insulators and semiconductors, a line moved by 0.03 eV on average and 0.16 at most with the holes twice as far apart, at the same coverage (21 holes, in PBEsol); by 0.03 eV on average and 0.10 at most with a thicker slab (9 holes, in PBEsol); by 0.01 eV on average and 0.08 at most with a finer k-mesh (15 holes, in PBEsol); by 0.03 eV on average and 0.13 at most with a cutoff of 600 eV and exact projectors (9 holes, in r²SCAN). No shift of a surface species from a free molecule was checked against measurements, and such a one also has the error of the face's vacuum level. The lines are for this coverage, and include the field of the species in the other cells. In three PBEsol tests outside metals, a quarter of the coverage moved a line by 0.14 to 0.37 eV, or 14 to 27% of the species' change to the vacuum level. A line also depends on its structure: bonds 0.02 Å shorter moved one molecule's Hf 4f by 0.22 eV.", "substrate": {"about": "Its own lines are of a hole on one atom near the clean slab's middle, which is only 6 Å under its outermost atoms, moved by their initial-state shifts to the mean of that element's atoms there.", "binding_energy_eV": {"Ge 3d5/2": {"r²SCAN": 33.84, "HSE06": 33.95, "PBEsol": 33.87}}, "standard_deviation_of_those_atoms'_levels_in_r²SCAN_eV": {"Ge": 0.11}, "electronic_permittivity_in_the_slab's_middle_in_r²SCAN": 14.1, "change_of_the_vacuum_level_from_the_clean_face's_in_r²SCAN_eV": -0.08}, "lines": [{"line": "Si 2p3/2", "atom": "Si1", "which_is": "Si in C3H9Si, bonded to 3 C, and to O of the surface", "atoms_like_it_with_itself": 1, "bond_lengths_ang": {"C": [1.86, 1.86, 1.86], "surface O": [1.66]}, "height_over_the_clean_face's_outermost_heavy_atom_ang": 1.3, "binding_energy_eV": {"r²SCAN": 105.14, "HSE06": 105.17, "PBEsol": 105.09}, "shifts": [{"from": "free SiMe3(NMe2)'s Si bonded to N and 3 C", "eV": {"r²SCAN": -0.71, "HSE06": -0.71, "PBEsol": -0.77}, "initial-state_part_in_r²SCAN_eV": 0.52, "final-state_part_in_r²SCAN_eV": -1.23}], "in_r²SCAN": {"bader_charge_without_and_with_the_hole_e": [2.91, 2.22], "species'_gain_of_bader_electrons_with_the_hole": 0.24, "correction_for_the_hole's_images_already_included_eV": 2.93}}, {"line": "C 1s", "atom": "C2", "which_is": "C in C3H9Si, bonded to 3 H and Si", "atoms_like_it_with_itself": 3, "bond_lengths_ang": {"H": [1.09, 1.09, 1.09], "Si": [1.86]}, "height_over_the_clean_face's_outermost_heavy_atom_ang": 1.6, "binding_energy_eV": {"r²SCAN": 288.53, "HSE06": 288.55, "PBEsol": 288.53}, "shifts": [{"from": "free SiMe3(NMe2)'s C bonded to 3 H and Si", "eV": {"r²SCAN": -1.15, "HSE06": -1.14, "PBEsol": -1.21}, "initial-state_part_in_r²SCAN_eV": 0.17, "final-state_part_in_r²SCAN_eV": -1.32}], "in_r²SCAN": {"bader_charge_without_and_with_the_hole_e": [-0.71, -1.39], "species'_gain_of_bader_electrons_with_the_hole": 0.1, "range_of_the_like_atoms'_initial-state_shifts_from_this_one_eV": [-0.08, 0.04], "correction_for_the_hole's_images_already_included_eV": 2.98}}, {"line": "O 1s", "atom": "O3", "which_is": "surface O bonded to Ge, and to Si of the species", "atoms_like_it_with_itself": 1, "bond_lengths_ang": {"Ge": [1.79], "species Si": [1.66]}, "height_over_the_clean_face's_outermost_heavy_atom_ang": 0.0, "binding_energy_eV": {"r²SCAN": 535.29, "HSE06": 535.24, "PBEsol": 535.33}, "in_r²SCAN": {"bader_charge_without_and_with_the_hole_e": [-1.45, -0.87], "correction_for_the_hole's_images_already_included_eV": 2.6}}], "agreement_of_the_functionals": {"shifts_whose_sign_they_agree_on": 2, "shifts_whose_sign_they_disagree_on": 0, "their_mean_span": "0.06 eV, or 7% of the shifts' mean size"}, "clean_face's_top_atoms'_binding_energies_in_r²SCAN_eV": ["O bonded to H and Ge, 0.0 Å deep: 536.06"], "structure": {"about": "In Å, with z along the outward normal. The atoms with lines are numbered, and the rest of the species and the slab's nearest atoms follow.", "cell_ang": [[11.313, 0.0, 0.0], [0.0, 11.313, 0.0], [0.0, 0.0, 25.0]], "atoms": ["Si1 0.00 0.00 0.00", "C2 0.35 -1.80 0.34", "O3 0.88 0.50 -1.32", "H 1.40 -1.97 0.57", "H -0.25 -2.16 1.18", "H 0.08 -2.43 -0.52", "C 0.60 1.07 1.40", "H 0.08 0.83 2.33", "H 0.42 2.13 1.18", "H 1.67 0.94 1.57", "C -1.81 0.28 -0.32", "H -2.02 1.34 -0.46", "H -2.42 -0.07 0.52", "H -2.16 -0.27 -1.20", "Ge 1.06 -0.23 -2.95", "H -2.52 -7.99 -1.48", "H 2.51 2.30 -1.05", "O -2.51 -2.84 -1.29", "H 3.18 -2.40 -1.48", "H 0.29 -5.28 -1.47", "Ge -1.89 -3.16 -2.94", "H -5.36 0.39 -1.47", "Ge -0.91 -1.21 -4.09", "Ge 1.96 1.59 -4.29", "O 3.22 2.91 -1.28", "H -3.24 -3.46 -1.10", "Ge -0.07 -4.89 -2.92", "Ge -2.88 -7.69 -2.94", "Ge 2.79 -2.05 -2.92"]}, "run_times": ["the ground state of a slab in VASP, in PBEsol and then r²SCAN, with its answer to a field (96 atoms): 1,075 s on 16 vCPUs (Intel Xeon).", "the ground state of a slab in VASP, in PBEsol and then r²SCAN and then HSE06 (96 atoms): 4,268 s on 16 vCPUs (Intel Xeon).", "a core hole of a slab in VASP, in PBEsol and then r²SCAN, 3 runs (96 atoms): 668 to 1,488 s each on 16 vCPUs (AMD EPYC, Intel Xeon).", "a core hole of a slab in VASP, in PBEsol and then r²SCAN and then HSE06, 3 runs (96 atoms): 1,562 to 2,132 s each on 16 vCPUs (AMD EPYC)."]}